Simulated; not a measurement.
{"film": "TiSi2", "face": "C49-TiSi₂(021)", "precursor": "TiF4", "co_reactants": ["Si2Cl6", "H2"], "about": "A calculated cycle of thermal atomic layer deposition (ALD), in growth on one face of the film itself, so it says nothing of nucleation on another material. Its values are calculated, and use a measurement only where they say so. The precursor and the process may never have been tried, and volatility wasn't calculated. * marks an adsorbed species, (g) a gas and (s) a solid. Formulas show which atoms are joined, and no multiple bonds.", "caveat": "In rev-vdW-DF2's tests of this slab with Cl, CO and an adatom, a finer k-mesh than the energies' moved an energy of adsorption by up to 0.010 eV (0.7%), a wider cell (where the site was the same) by 0.01 eV (0.8%), and more held layers by 0.04 eV (3.3%), where the percentages are of those energies' mean size. By rev-vdW-DF2's static energies this ending would take up more Si even at the film's Si-poor limit, so a lone fragment here binds to a face that would probably be partly covered. The solid TiSi2 of a cycle's reactions is the usual form, against which this one's static energy is -0.015 eV an atom in rev-vdW-DF2. The film is taken to be this form of the crystal, though it may grow in another, or be amorphous.", "series": ["Thermal ALD on C49-TiSi₂(021) with Si2Cl6 and then H2, in which the metal's precursor changes", "Thermal ALD on C49-TiSi₂(021) from TiF4, in which the co-reactant changes", "Thermal ALD from TiF4 and Si2Cl6 and then H2, in which the film or its face changes"], "conditions": "TiF4 at 10 Pa for 2 s, then Si2Cl6 at 100 Pa for 10 s, then H2 at 100 Pa for 10 s, each followed by 5 s in vacuum.", "method": {"slab": "The slab was cut from the crystal at rev-vdW-DF2's lattice (a = 3.537, b = 13.585, c = 3.572 Å), and is 8.6 Å thick, with its lowest 56% of atoms held and Si outermost. In rev-vdW-DF2 it had the lowest surface energy, by only 0.1%, of 34 endings of 9 low-index faces that aren't polar, each in its smallest cell, at chemical potentials midway between those of the film's equilibria with its two neighbouring solids.", "dft": "Plane-wave PAW DFT in our DFT code. Each adsorbed fragment and each step was calculated alone on a slab about 11 to 14 Å wide. Learned potentials proposed poses and paths, and rev-vdW-DF2 gave the structures and the adsorbates' harmonic vibrations. r²SCAN+rVV10, optB88-vdW and RPBE are single points on those. optB88-vdW is close kin to rev-vdW-DF2, so their agreement shows little. RPBE has no dispersion, and can leave a molecule unbound on those structures, which acts as a false barrier to its landing, so its kinetics means little for bulky precursors.", "network": "The steps were listed by rule: the loss of each ligand, the scissions of small fragments, chosen transfers of H and of ligands, and the ways to volatile products. A step outside that list may be faster. A metal complex or silane that any of our cycles doses is taken only in the pose in which it lands, even where a step makes it on the face. Some have a form that is lower by 0.2 to about 2 eV, so such a step can be far too slow.", "rates": "Harmonic transition-state theory, on the adsorbates' own modes less a saddle's lowest, with those under 50 cm⁻¹ raised to that, and ideal gases with their full entropy. There's no tunnelling, and equivalent paths count once. Diffusion and a molecule's landing in its adsorbed state are assumed to have no barrier. An atom joins or leaves a solid, with no barrier, as a bare adatom. On a flat face a lone one usually lies well above the solid, so the last ligand may leave more easily at a real step or island. A metal atom can also do so with one of the face's O, as at a kink, and in a further run with one halogen. Either can give etching, which may or may not be real. Where DFT's layers of a compound film's own elements, or of Al or Zn, gather into islands, atoms also pass straight between those and the solids, which can speed etching as well as growth, though a step's values are a lone adatom's. Other atoms first have to leave theirs.", "simulation": "Our own mean-field rate equations, with 15 sites a nm² and nothing fitted to measurements, ran from the clean face for up to 100 cycles. Residues can go on building up for thousands, so even a growth that isn't marked as still changing may later fall, or stop. By-products never return, one with a metal, Si or B but no C or H leaves no faster than its vapour pressure in that functional allows (where it isn't also a reactant, and the calculated solids and 100 Pa of O2 can make it up; RPBE's is often many powers of ten above the others', and can give false etching), and the face keeps its structure. In a cycle, residues stay on top and block the face, and a solid that their chemical potentials favour is only noted. The precursor was also run by itself, on the steps that all its cycles on this face share, and once more with its metal's carbides, nitrides, oxides and phosphides free to grow and one atomic layer of the film within reach. Any carbon of its own can also become graphite, with no barrier, in a third such run, and in no other. In those three its own O, and its N except on a nitride, are crowded as its other fragments are. No other solid has a surface of its own, so the model can miss the growth of an oxide that ends a real window. The cycles ended sooner only where they repeated exactly, or were very slow to integrate. Any others are marked as still changing if their deposit varied by over 5% plus 0.005 atoms a nm² in the last 30, unless they swing. A swing's mean can depend on the time steps. The metal and each calculated compound of the film's two elements can grow, with no barrier to nucleation or to mixing, though a bare metal atom reaches a compound only through its pure solid, and one atomic layer of the earlier film can react in each cycle, or in the whole of a reactant's run by itself. Many windows rest on that depth. Si or B that nothing takes up stays adsorbed, so its dose limits itself by assumption. Bare foreign adatoms that are under 1e-20 a site name no solid, unless the face also holds islands of them, or bare carbon chains.", "crowding": "A fragment's binding weakens as in DFT's layers of it, or of one with the same two or more atoms other than H, and steeply beyond the densest, which a small cell can make too sharp for a large ligand. Any other, and NH3, is raised by the layer's spreading pressure times its van der Waals footprint, and if it's volatile by at most its binding. Any attraction in DFT's layers is left out, unless single atoms gather into islands. A gas with a calculated vapour pressure counts as volatile above 1e-4 Pa, a sharp switch that can itself start or stop the growth. Only this cycle's own layers lend their curves, so another cycle on this face may crowd the same fragment differently. A molecule that may lie on top of the layer takes almost no room, so one that evaporates slowly can pile up past a layer. A metal complex's saddle is raised as its reactants are, and any other by the mean of its two sides. There are no hydrogen bonds between unlike species, so NH3 and H2O are hindered too much. In 5678 of our rev-vdW-DF2 calculations of a fragment or a saddle in a layer of another, made after this rule was chosen, the mean rise was 0.52 eV, and 0.80 eV by this rule, whose mean error was 0.50 eV (77% of the rises' mean size). 40% of those layers were of O, CO, Cl or F, and 75% on pure metals. A full layer can jam, since a step's products need their whole size in it, which can give a false lack of growth. Growth can be very sensitive to those sizes: making one residue 7% smaller cut one cycle's a hundredfold, and giving fragments that differ only in H their own sizes, in place of one, moved some onsets by over 200 K, in several functionals alike. The model also assumes that H crowds only H, that bare metal atoms crowd only each other, that a co-reactant's own O, N, halogen, Si, B, Al or Zn species crowd only each other (but for O beside a halide or oxide precursor), and that all the rest crowd each other. In DFT's layers those groups do crowd each other. The assumption stands in for a real layer's defects and for reactions on top of it, so the groups' amounts can add up to more than a real face holds. One further run has a single group."}, "checks_against_measurements": ["This model missed our pass mark against published processes (70% of each outcome right, and temperatures within 50 K, better than guessing their median and 75% in order). So did an earlier version, whose cases guided its changes. It ran at its own doses, on flat faces, and is fitted to no case, but wasn't built blind to any. Growth counted, self-limited or not, at any temperature that the paper tried, unless one foreign solid stayed favoured. The figures are rev-vdW-DF2's. Its new cases are too few for a pass. Of 6 processes that grew the metal, it grew it in 3, but all of those are just old cases with one more dose. In 6 that grew an oxide or a nitride, it grew no metal, but nothing else either. For 7 precursors, its temperatures of decomposition were a mean 219 K from the published ones (42% of the absolute temperature; +162 K with its sign), or 120 K (23%; +40 K) if their carbon can become graphite, against 85 K for guessing their median. Many of the published ones are only upper bounds, and one is disputed. On the old cases, which are no test of the changes, it grew the metal in 19 of the 24 that did (RPBE in 4, and rev-vdW-DF2 in 2 if every adsorbate crowds every other), and wrongly in 3 of the 11 that didn't. It was off by 78 K (16%; +58 K) in 18 lowest reported temperatures of growth, against 47 K for guessing, and by 267 K (50%; +255 K) in 8 of decomposition, or 126 K (24%; +37 K) with graphite, against 86 K. Temperatures outside 50 to 650 °C count as those ends, and without graphite 9 of the 15 precursors didn't decompose below 650 °C. Most of the processes that grew the metal burn the ligands of Ru, Rh or Ir, and none confirms the model's growth from a chloride, or of a silicide or an aluminide.", "The model also missed our pass mark on published processes for Co, Cu, Ni, Pt, W and four nitrides, with no silicide or aluminide among them. They were listed beforehand, but the model was then changed after runs on closely related cycles, and a few weren't calculated. In rev-vdW-DF2 it grew the metal in 13 of 15 that did (7 if every adsorbate crowds every other, and 4 in RPBE), though two of those were only a Cu precursor's own decomposition. The count stayed at 13 until more of nitrogen's steps were added, which made it 14, but that came after these results had been seen, so the gain is no test. It grew the metal in just 2 of 12 more that had been set aside as poorer tests. It grew a conducting nitride in 2 of 10 that did, and only from 450 °C. Of 28 that gave an oxide, another nitride or nothing, it wrongly grew the conductor in 11 (4 with that crowding), and nothing in 14. With O₂ or O₃ as the only co-reactant, all 12 processes of Co, Cu, Ni and W really gave oxides, but it gave the metal in 7. It was off by a mean 122 K (23% of the absolute temperature; +89 K with its sign) in 11 lowest reported temperatures of growth, most of all on the nitrides, against 79 K for guessing their median. In 11 temperatures of decomposition, many only bounds and none on Cu or Ni, it was off by 264 K (51%; +264 K), or 135 K (26%; +84 K) with graphite, against 66 K. Those figures count as 650 °C the 2 that didn't grow below that, and the 7 that didn't decompose (1 with graphite).", "Against the tabulated enthalpies of 26 whole reactions of 12 precursors (halides, carbonyls and RuO₄), for each molecule of precursor, the mean absolute error was 1.57 eV (47% of the mean size) in rev-vdW-DF2, 1.59 (47%) in r²SCAN+rVV10, 1.94 (57%) in optB88-vdW and 1.76 (52%) in RPBE. Every one was too far uphill in every method, so the methods' spread doesn't show this error. VASP repeated three of them in all but RPBE, and was a further 0.05 to 0.36 eV uphill (2% to 13% of the error). In rev-vdW-DF2, 93 differences between them of over 0.3 eV (5.1 on average) were 15% off, and 95% had the right sign. So rev-vdW-DF2 missed our pass mark (0.5 eV and 15%). For 3 that burn two precursors' ligands, the mean absolute error was 5.53 eV (8.9% of the mean size) in rev-vdW-DF2, 4.46 (7.1%) in r²SCAN+rVV10, 5.67 (9.1%) in optB88-vdW and 4.88 (7.8%) in RPBE. So rev-vdW-DF2 missed our pass mark (the same).", "Against 15 barriers of small molecules on Ru, Rh, Ir and NiAl, derived from measurements (three are those of functionals that match molecular beams, one of them RPBE), the mean absolute error was 0.41 eV (46% of the mean size) in rev-vdW-DF2, 0.50 (55%) in r²SCAN+rVV10, 0.35 (39%) in optB88-vdW and 0.16 (18%) in RPBE. On average rev-vdW-DF2 put the 7 from the gas 0.56 eV (77%) too low, the 5 splittings on the surface 0.29 eV (31%) too low and the 3 recombinations 0.28 eV (22%) too high. In rev-vdW-DF2, 29 differences between them of over 0.2 eV (0.87 on average) were 58% off, and 86% had the right sign. So rev-vdW-DF2 missed our pass mark (0.2 eV and 25%, with differences under 50% off and 85% right in sign). RPBE met it. Trends between faces are barely tested. No measured case had a halogen, a precursor or a large ligand, or was on Mo or a silicide.", "Against 9 binding energies of H, O and small molecules on Ru, Rh and Ir, derived from measurements, the mean absolute error was 0.33 eV (29% of the mean size) in rev-vdW-DF2, 0.49 (43%) in r²SCAN+rVV10, 0.33 (29%) in optB88-vdW and 0.29 (25%) in RPBE. In rev-vdW-DF2, all of them were too strong. RPBE's error is mostly that of NH₃ and two alkanes, which it binds too weakly or not at all. In rev-vdW-DF2, 7 differences between them of over 0.2 eV (0.61 on average) were 25% off, and 100% had the right sign. So rev-vdW-DF2 missed our pass mark (0.2 eV and 25%, with differences under 50% off and 85% right in sign). Trends between faces are barely tested. No measured case had a halogen, a precursor or a large ligand, or was on Mo or a compound."], "this_network": {"fragments": 50, "steps": {"with a saddle": 65, "with no saddle on their lowest proposed path": 2, "with an estimated top": 3, "dropped, since a fragment of theirs falls apart by itself": 2}, "layers": 9}, "how_steps_are_given": "Each functional's list is the reaction energy and the barrier (electronic, in eV), and log10 of the rate constant per second at 200, 300 and 400 °C. All are for the bare face, and count from reactants that lie apart, so crowding changes them. A rate is the constant times each reactant's coverage, and a landing's is for one site at its dose's pressure. The bonds and the prefactor are rev-vdW-DF2's, and the prefactor goes with the electronic barrier at 300 °C. The lists of fastest steps rank only scissions, chosen transfers and desorption, and not additions or most other reverse steps, which may be faster.", "cycle": {"simulation": "rev-vdW-DF2's at 400 °C", "outcome": "no growth of TiSi2", "route": "A closed route for one unit of film, which doesn't run at any useful rate. It's pieced together from the commonest steps in any of that simulation's cycles, with a preference for taking up a co-reactant and for ordinary by-products.", "net": {"reaction": "TiF4(g) + 2 Si2Cl6(g) + 6 H2(g) → TiSi2(s) + 2 SiF2(g) + 12 HCl(g)", "electronic energy, and free energy at 200, 300 and 400 °C with each gas at 1 bar, in eV": {"rev-vdW-DF2": [10.92, 7.04, 6.26, 5.49], "r²SCAN+rVV10": [12.03, 8.15, 7.37, 6.6], "optB88-vdW": [11.73, 7.85, 7.07, 6.3], "RPBE": [10.37, 6.49, 5.71, 4.94]}, "agreement": "The functionals agree on the sign at 300 °C, where they differ by up to 1.66 eV, or 25% of its mean size.", "by_other_methods": {"about": "Enthalpy at 298 K, partly from measurement. The gases and the solid's free atoms are in each method, in Gaussians, with rev-vdW-DF2's vibrations. The atoms condense by their elements' measured enthalpies of sublimation (CRC Handbook, 2000), and a compound forms from its elements in rev-vdW-DF2. It has no spin–orbit coupling, whose lowering of a heavy atom would put deposition further downhill. No rate or simulation uses it. Against the tabulated enthalpies of 12 reductions of gaseous halides and oxides by H₂, the mean absolute error was 0.46 eV (20% of the mean size) in ωB97M-V, 0.55 (23%) in ωB97M(2) and 0.35 (15%) in CCSD(T). So ωB97M-V missed our pass mark (0.5 eV and 15%). On the 26 reactions by which the slabs' methods were checked, the mean absolute error was 0.72 eV (21% of the mean size) in ωB97M-V, 0.85 (25%) in ωB97M(2) and 0.32 (9.4%) in CCSD(T). On the 3 that burn ligands, the mean absolute error was 1.68 eV (2.7% of the mean size) in ωB97M-V, 1.68 (2.7%) in ωB97M(2) and 0.32 (2.1%) in CCSD(T) (on the 1 that gave a value). No scored case had Rh or Ir.", "enthalpy_at_25_°C_eV": {"CCSD(T)": 9.85, "ωB97M-V": 9.84, "ωB97M(2)": 9.97}}}, "doses": [{"dose": "TiF4", "sum": "7/3 TiSi2(s) + TiF4(g) → 2/3 Ti5Si4(s) + 2 SiF2(g)", "steps": [{"step": "TiF4(g) → TiF4*", "rev-vdW-DF2": [-0.27, 0.0, 3.9, 3.8, 3.7], "r²SCAN+rVV10": [-0.36, 0.0, 3.9, 3.8, 3.8], "optB88-vdW": [-0.37, 0.0, 3.9, 3.8, 3.8], "RPBE": [0.17, 0.17, -0.6, 0.0, 0.4]}, {"step": "TiF4* → TiF3* + F*", "rev-vdW-DF2": [-0.93, 0.18, 10.1, 10.4, 10.6], "r²SCAN+rVV10": [-1.22, 0.2, 9.9, 10.2, 10.5], "optB88-vdW": [-0.92, 0.14, 10.6, 10.8, 11.0], "RPBE": [-0.11, 0.5, 6.7, 7.6, 8.3], "bonds_at_the_saddle": "Ti–F 3.38 Å", "log10_prefactor": 12.0}, {"step": "TiF3* → TiF2* + F*", "rev-vdW-DF2": [0.23, 0.73, 5.2, 6.6, 7.5], "r²SCAN+rVV10": [0.26, 0.77, 4.7, 6.2, 7.2], "optB88-vdW": [0.27, 0.73, 5.2, 6.6, 7.5], "RPBE": [0.12, 0.6, 6.6, 7.7, 8.5], "bonds_at_the_saddle": "Ti–F 3.04 Å", "log10_prefactor": 13.0}, {"step": "TiF2* → TiF* + F*", "rev-vdW-DF2": [-0.01, 0.59, 7.2, 8.3, 9.1], "r²SCAN+rVV10": [-0.05, 0.6, 7.1, 8.2, 8.9], "optB88-vdW": [0.07, 0.65, 6.6, 7.8, 8.6], "RPBE": [-0.1, 0.39, 9.3, 10.0, 10.5], "bonds_at_the_saddle": "Ti–F 1.95 Å", "log10_prefactor": 13.5}, {"step": "TiF* → Ti* + F*", "rev-vdW-DF2": [0.89, 1.04, 1.2, 3.1, 4.5], "r²SCAN+rVV10": [0.84, 1.05, 1.1, 3.0, 4.4], "optB88-vdW": [0.91, 1.05, 1.1, 3.1, 4.4], "RPBE": [1.05, 1.05, 1.2, 3.1, 4.5], "bonds_at_the_saddle": "Ti–F 2.92 Å", "log10_prefactor": 12.3}, {"step": "Ti* → Ti(s)", "reaction_energy_eV": {"rev-vdW-DF2": 0.47, "r²SCAN+rVV10": 0.6, "optB88-vdW": 0.43, "RPBE": 0.49}}, {"step": "TiSi2(s) → TiSi(s) + Si*", "times": "2", "reaction_energy_eV": {"rev-vdW-DF2": 0.1, "r²SCAN+rVV10": 0.0, "optB88-vdW": -0.03, "RPBE": 0.07}}, {"step": "5 TiSi(s) → Ti5Si4(s) + Si*", "times": "2/5", "reaction_energy_eV": {"rev-vdW-DF2": 0.54, "r²SCAN+rVV10": 0.6, "optB88-vdW": 0.45, "RPBE": 0.51}}, {"step": "5/4 Ti(s) + Si* → 1/4 Ti5Si4(s)", "times": "4/5", "reaction_energy_eV": {"rev-vdW-DF2": -1.78, "r²SCAN+rVV10": -1.89, "optB88-vdW": -1.71, "RPBE": -1.73}}, {"step": "Si* + F* → SiF*", "times": "2", "rev-vdW-DF2": [-0.23, 0.93, 2.8, 4.5, 5.7], "r²SCAN+rVV10": [-0.2, 1.13, 0.6, 2.7, 4.2], "optB88-vdW": [-0.15, 0.82, 3.9, 5.4, 6.5], "RPBE": [-0.35, 1.02, 1.9, 3.7, 5.1], "bonds_at_the_saddle": "F–Si 2.17 Å", "log10_prefactor": 12.7}, {"step": "SiF* + F* → SiF2*", "times": "2", "rev-vdW-DF2": [0.11, 0.88, 3.6, 5.2, 6.4], "r²SCAN+rVV10": [0.09, 1.04, 1.9, 3.8, 5.2], "optB88-vdW": [0.02, 0.87, 3.7, 5.3, 6.4], "RPBE": [-0.01, 0.83, 4.1, 5.6, 6.7], "bonds_at_the_saddle": "F–Si 1.85 Å", "log10_prefactor": 12.9}, {"step": "SiF2* → SiF2(g)", "times": "2", "rev-vdW-DF2": [1.91, 1.91, -2.5, 0.8, 3.1], "r²SCAN+rVV10": [2.39, 2.39, -7.7, -3.4, -0.5], "optB88-vdW": [1.86, 1.86, -2.0, 1.3, 3.5], "RPBE": [1.52, 1.52, 1.7, 4.3, 6.1], "log10_prefactor": 17.6}, {"step": "5/6 TiSi2(s) → 1/6 Ti5Si4(s) + Si*", "times": "2/5", "reaction_energy_eV": {"rev-vdW-DF2": 0.17, "r²SCAN+rVV10": 0.1, "optB88-vdW": 0.05, "RPBE": 0.15}}]}, {"dose": "Si2Cl6", "sum": "2/3 Ti5Si4(s) + 2 Si2Cl6(g) → 10/3 TiSi2(s) + 12 Cl*", "steps": [{"step": "Si2Cl6(g) → Si2Cl6*", "times": "2", "rev-vdW-DF2": [-0.48, 0.0, 4.7, 4.4, 4.0], "r²SCAN+rVV10": [-0.49, 0.0, 4.7, 4.5, 4.1], "optB88-vdW": [-0.64, 0.0, 4.7, 4.7, 4.6], "RPBE": [0.4, 0.4, -4.2, -3.2, -2.5]}, {"step": "Si2Cl6* → SiCl2SiCl3* + Cl*", "times": "2", "rev-vdW-DF2": [-1.21, 0.42, 8.0, 8.8, 9.3], "r²SCAN+rVV10": [-1.3, 0.58, 6.3, 7.4, 8.1], "optB88-vdW": [-1.14, 0.5, 7.2, 8.1, 8.8], "RPBE": [-0.65, 0.9, 3.0, 4.6, 5.8], "bonds_at_the_saddle": "Si–Cl 2.29 Å", "log10_prefactor": 12.5}, {"step": "SiCl2SiCl3* → SiCl3* + SiCl2*", "times": "2", "rev-vdW-DF2": [-0.61, 0.55, 6.9, 7.9, 8.6], "r²SCAN+rVV10": [-0.71, 0.75, 4.9, 6.2, 7.2], "optB88-vdW": [-0.51, 0.65, 5.9, 7.1, 8.0], "RPBE": [-0.48, 0.75, 4.8, 6.2, 7.2], "bonds_at_the_saddle": "Si–Si 2.71 Å", "log10_prefactor": 12.8}, {"step": "SiCl3* → SiCl2* + Cl*", "times": "2", "rev-vdW-DF2": [-0.6, 0.35, 8.8, 9.5, 9.9], "r²SCAN+rVV10": [-0.65, 0.55, 6.8, 7.8, 8.5], "optB88-vdW": [-0.5, 0.42, 8.1, 8.8, 9.4], "RPBE": [-0.47, 0.42, 8.1, 8.9, 9.4], "bonds_at_the_saddle": "Cl–Si 2.39 Å", "log10_prefactor": 12.6}, {"step": "SiCl2* → SiCl* + Cl*", "times": "4", "rev-vdW-DF2": [-0.72, 0.4, 8.2, 9.0, 9.5], "r²SCAN+rVV10": [-0.73, 0.6, 6.2, 7.3, 8.0], "optB88-vdW": [-0.6, 0.45, 7.7, 8.5, 9.1], "RPBE": [-0.56, 0.66, 5.4, 6.7, 7.5], "bonds_at_the_saddle": "Si–Cl 2.38 Å", "log10_prefactor": 12.5}, {"step": "SiCl* → Cl* + Si*", "times": "4", "rev-vdW-DF2": [-0.18, 0.71, 5.0, 6.3, 7.2], "r²SCAN+rVV10": [-0.22, 0.82, 3.9, 5.4, 6.4], "optB88-vdW": [-0.23, 4.7, 6.0, 7.0], "RPBE": [0.05, 0.78, 4.3, 5.7, 6.7], "bonds_at_the_saddle": "Si–Cl 2.57 Å", "log10_prefactor": 12.6}, {"step": "1/6 Ti5Si4(s) + Si* → 5/6 TiSi2(s)", "times": "4", "reaction_energy_eV": {"rev-vdW-DF2": -0.17, "r²SCAN+rVV10": -0.1, "optB88-vdW": -0.05, "RPBE": -0.15}}]}, {"dose": "H2", "sum": "6 H2(g) + 12 Cl* → 12 HCl(g)", "steps": [{"step": "H2(g) → H2*", "times": "6", "rev-vdW-DF2": [-0.05, 0.0, 5.8, 5.7, 5.7], "r²SCAN+rVV10": [-0.04, 0.0, 5.8, 5.7, 5.7], "optB88-vdW": [-0.06, 0.0, 5.8, 5.7, 5.7], "RPBE": [0.01, 0.01, 5.8, 5.7, 5.7]}, {"step": "H2* → 2 H*", "times": "6", "note": "Its top is the highest of several saddles.", "rev-vdW-DF2": [-0.77, 0.18, 8.2, 8.5, 8.7], "r²SCAN+rVV10": [-0.99, 0.16, 8.4, 8.7, 8.9], "optB88-vdW": [-0.72, 0.2, 8.0, 8.4, 8.6], "RPBE": [-0.57, 0.27, 7.2, 7.7, 8.1], "bonds_at_the_saddle": "H–H 0.77 Å", "log10_prefactor": 10.1}, {"step": "Cl* + H* → HCl*", "times": "12", "rev-vdW-DF2": [1.66, 1.71, -4.5, -1.3, 0.9], "r²SCAN+rVV10": [1.87, 1.92, -6.7, -3.1, -0.7], "optB88-vdW": [1.63, 1.7, -4.3, -1.2, 1.0], "RPBE": [1.31, 1.49, -2.0, 0.7, 2.6], "bonds_at_the_saddle": "Cl–H 1.43 Å", "log10_prefactor": 13.7}, {"step": "HCl* → HCl(g)", "times": "12", "rev-vdW-DF2": [0.25, 0.25, 11.9, 12.2, 12.4], "r²SCAN+rVV10": [0.24, 0.24, 11.9, 12.2, 12.4], "optB88-vdW": [0.28, 0.28, 11.5, 11.9, 12.2], "RPBE": [0.01, 0.01, 13.0, 13.1, 13.1], "log10_prefactor": 14.4}]}]}, "competing_reactions": {"fastest_steps_of_each_reactant_and_ligand": {"TiF4*": [{"step": "TiF4* → TiF4(g)", "rev-vdW-DF2": [0.27, 0.27, 12.7, 13.0, 13.1], "r²SCAN+rVV10": [0.36, 0.36, 11.7, 12.2, 12.5], "optB88-vdW": [0.37, 0.37, 11.6, 12.1, 12.4], "RPBE": [-0.17, 0.0, 13.0, 13.1, 13.1], "log10_prefactor": 15.4}, {"step": "TiF4* → TiF3* + F*", "values": "as above"}, {"step": "TiF4* + Si* → TiF3* + SiF*", "note": "Its top is the highest of several saddles.", "rev-vdW-DF2": [-1.16, 0.27, 8.9, 9.4, 9.7], "r²SCAN+rVV10": [-1.41, 0.2, 9.7, 10.0, 10.3], "optB88-vdW": [-1.07, 0.27, 9.0, 9.4, 9.8], "RPBE": [-0.46, 0.75, 3.8, 5.2, 6.1], "bonds_at_the_saddle": "Ti–F 1.91 Å, F–Si 2.05 Å", "log10_prefactor": 11.8}], "Si2Cl6*": [{"step": "Si2Cl6* → Si2Cl6(g)", "rev-vdW-DF2": [0.48, 0.48, 12.6, 13.1, 13.1], "r²SCAN+rVV10": [0.49, 0.49, 12.5, 13.1, 13.1], "optB88-vdW": [0.64, 0.64, 10.9, 11.9, 12.5], "RPBE": [-0.4, 0.0, 13.0, 13.1, 13.1], "log10_prefactor": 17.3}, {"step": "Si2Cl6* → SiCl2SiCl3* + Cl*", "values": "as above"}, {"step": "Si2Cl6* → 2 SiCl3*", "note": "Its top isn't a converged saddle, but is held where a learned potential's was. In DFT further bonds parted beyond its top.", "rev-vdW-DF2": [-1.22, 4.3, 5.6, 6.6], "r²SCAN+rVV10": [-1.37, 0.84, 3.2, 4.7, 5.8], "optB88-vdW": [-1.15, 0.82, 3.5, 5.0, 6.0], "RPBE": [-0.66, 1.35, -2.2, 0.3, 2.0], "log10_prefactor": 12.2}], "H2*": [{"step": "H2* → H2(g)", "rev-vdW-DF2": [0.05, 0.05, 11.1, 11.0, 11.0], "r²SCAN+rVV10": [0.04, 0.04, 11.2, 11.1, 11.0], "optB88-vdW": [0.06, 0.06, 11.0, 10.9, 10.9], "RPBE": [-0.01, 0.0, 11.7, 11.5, 11.4], "log10_prefactor": 11.5}, {"step": "H2* → 2 H*", "values": "as above"}, {"step": "H2* + F* → HF* + H*", "rev-vdW-DF2": [0.72, 1.18, -3.2, -1.0, 0.5], "r²SCAN+rVV10": [0.73, 1.22, -3.6, -1.4, 0.2], "optB88-vdW": [0.8, 1.25, -3.9, -1.6, 0.0], "RPBE": [0.65, 1.33, -4.8, -2.3, -0.6], "bonds_at_the_saddle": "H–H 0.85 Å, H–F 1.43 Å", "log10_prefactor": 9.3}]}, "the_precursor_alone": {"about": "One dose and purge of the precursor on the clean face at 400 °C, in rev-vdW-DF2's simulation.", "gases_given_off_less_taken_up_per_nm2": {"SiF2(g)": 2.5, "TiF4(g)": -2.1, "TiF3(g)": 0.4, "SiF4(g)": 0.047}, "left_on_each_nm2": {"Si*": 3.5, "TiF*": 2.2}, "one_of_its_routes": "5/4 TiSi2(s) + TiF4(g) → 1/4 Ti5Si4(s) + TiF* + 3/2 SiF2(g)", "steps": [{"step": "TiF4(g) → TiF4*", "values": "as above"}, {"step": "TiF4* → TiF3* + F*", "values": "as above"}, {"step": "TiF3* → TiF2* + F*", "values": "as above"}, {"step": "TiF2* → TiF* + F*", "values": "as above"}, {"step": "5/6 TiSi2(s) → 1/6 Ti5Si4(s) + Si*", "times": "3/2", "values": "as above"}, {"step": "Si* + F* → SiF*", "times": "3/2", "values": "as above"}, {"step": "SiF* + F* → SiF2*", "times": "3/2", "values": "as above"}, {"step": "SiF2* → SiF2(g)", "times": "3/2", "values": "as above"}]}, "by_thermodynamics": {"about": "Each reactant's most favourable overall reaction by itself or with the film, whatever its rate, among the calculated solids and this network's gases, by rev-vdW-DF2's free energy at 300 °C.", "TiF4": {"reaction": "2 TiSi2(s) + TiF4(g) → 3 TiSi(s) + SiF4(g)", "electronic energy, and free energy at 200, 300 and 400 °C with each gas at 1 bar, in eV": {"rev-vdW-DF2": [-0.56, -0.35, -0.31, -0.28], "r²SCAN+rVV10": [-1.02, -0.81, -0.77], "optB88-vdW": [-0.76, -0.55, -0.51, -0.48], "RPBE": [-0.28, -0.07, -0.03, 0.01]}}, "Si2Cl6": {"reaction": "3/2 TiSi2(s) + Si2Cl6(g) → 5 Si(s) + 3/2 TiCl4(g)", "electronic energy, and free energy at 200, 300 and 400 °C with each gas at 1 bar, in eV": {"rev-vdW-DF2": [-0.51, -0.89, -0.96, -1.03], "r²SCAN+rVV10": [-0.49, -0.87, -0.95, -1.02], "optB88-vdW": [-1.12, -1.5, -1.57, -1.64], "RPBE": [-0.65, -1.03, -1.1, -1.17]}, "agreement": "The functionals agree on the sign at 300 °C, where they differ by up to 0.62 eV, or 54% of its mean size."}, "H2": "none"}, "decomposition_in_the_gas": {"method": "Single points in Gaussian bases in our DFT code, on PBE0-D3(BJ) structures, for the single steps that a search with the learned potential OrbMol-v2 found likeliest. Saddles have transition-state theory's rates, and bonds that break without one a ceiling, from rejoining at every collision. The rates are for 10 Pa of the vapour in 100 Pa of N2, and are forward ones alone, so less is lost where the products rejoin. Surfaces, chains and routes of several steps aren't counted, and can be far faster. Against 5 measured rates of silanes' and aluminium alkyls' eliminations at high pressure, the rates were off by a mean factor of 18.1 in ωB97M-V, 19.8 in PBE0-D3(BJ) and 86.0 in r²SCAN-D4. As free-energy barriers, in ωB97M-V, 8 differences between them of over 0.2 eV (0.68 on average) were 29% off, and 100% had the right sign. So ωB97M-V missed our pass mark (tenfold, with differences under 50% off and 85% right in sign). No transition metal's rate was checked, nor the slowing at low pressure. These rates aren't in the simulation.", "TiF4": {"fastest_at_400_°C": "TiF4 → TiF3 + F", "log10 of a ceiling on the calculated channels' forward rate per second at 200, 300 and 400 °C": {"ωB97M-V": [-42.3, -32.2, -25.2], "PBE0-D3(BJ)": [-42.5, -32.3, -25.3], "r²SCAN-D4": [-46.8, -35.9, -28.3], "ωB97M(2)": [-43.5, -33.2, -26.0], "CCSD(T)": [-43.4, -33.1, -26.0]}}, "Si2Cl6": {"fastest_at_400_°C": "Si2Cl6 → SiCl4 + SiCl2", "log10 of the calculated channels' forward rate per second at 200, 300 and 400 °C": {"ωB97M-V": [-7.2, -3.5, -1.0], "PBE0-D3(BJ)": [-7.7, -3.9, -1.3], "r²SCAN-D4": [-7.7, -4.0, -1.3], "ωB97M(2)": [-8.3, -4.4, -1.7], "CCSD(T)": [-8.8, -4.8, -2.1]}}, "H2": {"fastest_at_400_°C": "H2 → 2 H", "log10 of a ceiling on the calculated channels' forward rate per second at 200, 300 and 400 °C": {"ωB97M-V": [-39.8, -31.6, -25.8], "PBE0-D3(BJ)": [-38.0, -30.1, -24.5], "r²SCAN-D4": [-39.4, -31.3, -25.6], "ωB97M(2)": [-39.8, -31.6, -25.8], "CCSD(T)": [-40.2, -31.9, -26.1]}}}}, "simulated_growth": {"about": "Simulated every 25 °C. Growth is the metal's atoms a nm² in the last cycle, and counts from 0.15. It's unlimited, as in chemical vapour deposition, if it's over 30 or if a dose of the precursor by itself still deposits over a quarter as much after 200 to 1,900 s of it, on the shared steps, which lack any traps or routes that this cycle's add. That deposit may then still be changing, by tenfold or more. What one reactant deposits otherwise is named at about that share, and etching is a net loss of the metal. Such rates assume an endless supply of gas. Self-limited growth needn't be saturated, since the cycle may clear the residues that stop a reactant by itself. A window is where growth is self-limited, the metal's share of the deposit is within 9 at.% of the film's, the precursor doesn't go on depositing with its residues, and no foreign solid is named. One is named only if it's favoured at the end of every dose (in unlimited growth, of the precursor's), among the elements and the incomplete set of compounds, nearly all binary, that were calculated. The face also has to hold over one atom a nm² of each of its foreign elements, even if only in whole ligands, so a solid may be favoured within a window too. Of several, the one that gains most for each of its atoms is named, though another may be more stable. All four functionals put every checked deposition from a halide, a carbonyl or RuO4 too far uphill, by about half of its enthalpy's mean size, so a lack of growth, or etching, may be false even where they agree.", "doubt": "TiF3 leaves as fast as its vapour pressure in the model allows at 375 to 450 °C in r²SCAN+rVV10; 325 to 350 °C in optB88-vdW. That rate is an upper bound, and the pressure can be several powers of ten off, so any etching, onset or end of growth there is unsure.", "rev-vdW-DF2": {"outcomes": {"50 to 75 °C": "no growth of TiSi2, with solid TiF3 favoured", "100 to 425 °C": "no growth of TiSi2", "450 to 525 °C": "etching", "550 to 650 °C": "etching; a dose converts or removes nearly all of the main solid within reach, so the amounts may depend on that assumed depth"}, "°C": [100, 150, 200, 250, 300, 350, 400], "Ti in a cycle": [0, 0.0062, 0, 0, 0, -0.0097, -0.04], "Si in a cycle": [0, -0.0065, 0, 0, 0, -0.019, -0.081], "Ti from the precursor alone": [0, 0.029, 0, 0, 0, -0.015, "etches all within reach"], "still_changing_in_the_last_cycle": "175 to 200 °C", "at_400_°C_where_the_cycles_give_no_growth": {"left_on_each_nm2": {"TiCl*": 1.9, "Si*": 1.8, "TiF*": 1.1, "Cl*": 0.13}}}, "r²SCAN+rVV10": {"outcomes": {"50 to 200 °C": "no growth of TiSi2, with solid TiF3 favoured", "225 to 425 °C": "no growth of TiSi2", "450 to 500 °C": "etching", "525 to 650 °C": "etching; a dose converts or removes nearly all of the main solid within reach, so the amounts may depend on that assumed depth"}, "°C": [100, 150, 200, 250, 300, 350, 400], "Ti in a cycle": [0, 0, -0.0051, 0, 0, 0, -0.025], "Si in a cycle": [0, 0, -0.011, 0, 0, 0, -0.049], "Ti from the precursor alone": [0, 0, 0.01, -0.015, 0.005, 0, "etches all within reach"], "still_changing_in_the_last_cycle": "175 and 225 to 250 °C", "at_400_°C_where_the_cycles_give_no_growth": {"left_on_each_nm2": {"TiCl*": 3.7, "TiF*": 3.6, "Si*": 0.62, "Cl*": 0.064}}}, "optB88-vdW": {"outcomes": {"50 to 75 °C": "no growth of TiSi2, with solid TiF3 favoured", "100 to 375 °C": "no growth of TiSi2", "400 to 475 °C": "etching", "500 to 650 °C": "etching; a dose converts or removes nearly all of the main solid within reach, so the amounts may depend on that assumed depth"}, "°C": [100, 150, 200, 250, 300, 350, 400], "Ti in a cycle": [0.0071, 0, 0.0056, 0.018, 0, -0.049, -0.21], "Si in a cycle": [-0.0077, 0, 0.0055, 0.018, -0.0062, -0.099, -0.42], "Ti from the precursor alone": [0, 0, 0, 0, 0, -0.026, "etches all within reach"], "at_375_°C_where_the_cycles_give_no_growth": {"left_on_each_nm2": {"Si*": 2.3, "TiCl*": 1.9, "TiF*": 0.72, "Cl*": 0.066}}}, "RPBE": {"outcomes": {"50 to 650 °C": "no growth of TiSi2"}, "°C": [100, 150, 200, 250, 300, 350, 400], "Ti in a cycle": [0, 0, 0, 0, 0, 0, 0], "Si in a cycle": [0, 0, 0, 0, 0, 0, 0], "Ti from the precursor alone": [0, 0, 0, 0, 0, 0, 0], "where_the_film_loses_almost_only_Si,_which_can't_last": "550 to 650 °C", "at_400_°C_where_the_cycles_give_no_growth": {"left_on_each_nm2": {"Si*": 3.8}, "most_limiting_step": "TiF4* → TiF3* + F*, in the dose and purge of TiF4. Its barrier on the bare face is 0.50 eV. Made ten times faster both ways, it raises the growth a few cycles later from 9.2e-05 to 0.00053, the most of 7 tried that pile up no residue. Over the last 20 of 200 more cycles the mean growth is 0.00051 with that haste, and 9.1e-05 without."}}, "rev-vdW-DF2, if every adsorbate crowds every other": {"50 °C": "no growth of TiSi2, with solid TiF3 favoured", "75 to 425 °C": "no growth of TiSi2", "450 to 525 °C": "etching", "550 to 650 °C": "etching; a dose converts or removes nearly all of the main solid within reach, so the amounts may depend on that assumed depth"}, "rev-vdW-DF2, if a metal atom can join or leave the film with one halogen, as at a kink": {"50 to 75 °C": "no growth of TiSi2, with solid TiF3 favoured", "100 to 425 °C": "no growth of TiSi2", "450 to 525 °C": "etching", "550 to 650 °C": "etching; a dose converts or removes nearly all of the main solid within reach, so the amounts may depend on that assumed depth"}}, "one_simulated_cycle": {"about": "Cycle 66 of rev-vdW-DF2's simulation at 400 °C, on each nm². Only the largest amounts are given.", "doses": [{"dose": "TiF4", "gases_given_off_less_taken_up": {"TiF4(g)": -0.78, "TiF3(g)": 0.47, "SiF2(g)": 0.37, "TiCl4(g)": 0.046}, "left_after_its_purge": {"TiF*": 2.0, "Si*": 1.9, "TiCl*": 1.7, "Cl*": 0.12}, "change_in_solids": {"TiSi(s)": -0.36, "TiSi2(s)": -0.04}}, {"dose": "Si2Cl6", "gases_given_off_less_taken_up": {"TiF4(g)": 0.2, "Si2Cl6(g)": -0.15, "TiCl4(g)": 0.07, "SiF2(g)": 0.012, "TiCl3(g)": 0.0094, "TiF3(g)": 0.0056}, "left_after_its_purge": {"TiCl*": 2.2, "Si*": 1.8, "TiF*": 1.1, "Cl*": 0.26}, "change_in_solids": {"TiSi(s)": 1.7, "Ti5Si4(s)": -0.32}}, {"dose": "H2", "gases_given_off_less_taken_up": {"HCl(g)": 0.4, "H2(g)": -0.23, "HF(g)": 0.074, "TiF4(g)": 0.0078}, "left_after_its_purge": {"TiCl*": 1.9, "Si*": 1.8, "TiF*": 1.1, "Cl*": 0.13}, "change_in_solids": {"TiSi(s)": -1.3, "Ti5Si4(s)": 0.33}}]}, "simulated_window_up_to_400_°C": {"rev-vdW-DF2": "none", "r²SCAN+rVV10": "none", "optB88-vdW": "none", "RPBE": "none", "agreement": "No functional has one.", "rev-vdW-DF2, if every adsorbate crowds every other": "none", "rev-vdW-DF2, if a metal atom can join or leave the film with one halogen, as at a kink": "none"}}